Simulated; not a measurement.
{"formula": "SrGa2Te4", "space_group": "I422", "property": "relaxed structure and formation energy", "method": {"name": "r²SCAN+rVV10", "program": "dft"}, "notes": ["A learned potential took the relaxation's first steps, and DFT finished it. No distortion of lower symmetry was looked for, except any that an order of spins or orbitals brings, so the crystal may be unstable against one.", "The values with spin–orbit coupling rest on a further run, with no atom moved. All the others leave it out.", "The hull is built from a list of measured and predicted phases of these elements, in the same method. Most of those were relaxed by a learned potential and then loosely by DFT, which in a few left the potential's cell as it was.", "The relaxed crystal is itself among the listed phases, one from the Materials Project.", "Without spin–orbit coupling, a narrow gap in r²SCAN+rVV10 of a compound of Sb, Te, Hg or Tl can be too wide as well as too narrow.", "With spin–orbit coupling a gap in r²SCAN+rVV10 is usually too narrow, so it needn't be nearer the real one than the gap without."], "caution": "Some of these results are doubtful; see the notes after them.", "values": {"formation_energy_eV_per_atom": -0.865, "energy_above_hull_meV_per_atom": 11, "cohesive_energy_eV_per_atom": 3.44, "band_gap_eV": 0.55, "gap_is_direct": false, "least_direct_gap_eV": 0.84, "density_g_per_cm3": 5.38, "volume_Å3_per_atom": 32.55, "magnetic_order": "none", "formation_energy_with_spin_orbit_eV_per_atom": -0.858, "band_gap_with_spin_orbit_eV": 0.37, "least_direct_gap_with_spin_orbit_eV": 0.84, "dimensions_of_bonding": 3, "is_polar": false, "nearest_neighbours_Å": {"Ga–Te": 2.64, "Sr–Te": 3.48}, "neighbours": {"Sr": "8 Te at 3.48 Å", "Ga": "4 Te at 2.64 Å [GaTe₄ tetrahedron, angles 101 to 114°]", "Te": "2 Ga at 2.64 Å (79° apart) and 2 Sr at 3.48 Å"}, "shortest_distances_of_other_pairs_Å": {"Ga–Ga": 3.34}, "lowest_mixture_of_other_formulas": [{"formula": "Ga2Te3", "space_group": "Cc", "share_of_atoms": 0.714, "formation_energy_eV_per_atom": -0.382, "structure_is_from": "the Materials Project"}, {"formula": "SrTe", "space_group": "Fm-3m", "share_of_atoms": 0.286, "formation_energy_eV_per_atom": -2.04, "structure_is_from": "the Materials Project"}], "energy_above_that_mixture_meV_per_atom": -9}, "measured": ["Measured on SrGa2Te4 (I4/mcm): band gap 0.93 eV (powder, 295 K, diffuse reflectance).", "Measured on SrGa2Te4 (Cccm): volume 32.54 Å³/atom (diffraction)."], "structure": {"cell": {"a": 8.256, "c": 6.685}, "sites": [["Sr", "2a", 0, 0, 0], ["Ga", "4c", 0, 0.5, 0], ["Te", "8j", 0.1747, 0.6747, 0.25]], "relaxed_in": "r²SCAN+rVV10", "before_relaxation": {"source": "a calculated one from the Materials Project", "space_group": "I422", "cell": {"a": 8.34, "c": 6.751}, "sites": [["Sr", "2a", 0, 0, 0], ["Ga", "4c", 0, 0.5, 0], ["Te", "8j", 0.1723, 0.6723, 0.25]]}}, "notes_on_the_results": {"notes": ["With a gap as narrow as this crystal's, r²SCAN+rVV10 can put the wrong valley lowest, as it does in Ge.", "Through its 8 Te, Sr shares edges with 4 Ga, and corners with 8 Sr and 8 Ga. Through its 4 Te, Ga shares edges with 2 Sr and 2 Ga, and corners with 4 Sr.", "The formation energy is relative to fcc Sr (ferromagnetic in r²SCAN+rVV10, unlike the real metal; the moments lower that metal by about 8 meV per Sr atom), α-Ga and trigonal Te.", "The crystal lies 11 meV per atom above another structure of this formula, a measured one (COD 1536651) in space group Cccm. That structure has a formation energy of −0.876 eV per atom and 32.8 Å³ per atom, and is listed with 14 atoms in its primitive cell. On its own mesh of k-points, that structure's gap is 0.7 eV in r²SCAN+rVV10 (a full calculation, which looks between those k-points, may find it up to 1 eV narrower, or closed).", "No moments survive from a start with parallel spins.", "The band gap is indirect, from Γ to the zone-boundary point k = (1, 0, 0). The least direct gap lies at the zone-boundary point k = (1, 0, 0). Here k is in the reciprocal axes of the conventional cell."], "on_the_method": {"known_error": "On compounds with a large volume per atom in our tests, it missed measured formation enthalpies by 0.06 eV per atom and volumes by 1.7% on average. Its competing phases and elements may have used any of our builds. Put on one zero, their energies agreed within 0.13 meV per atom in nine of ten, but about one magnetic run in fifty ended in another state."}}, "run_times": {"relaxation_and_ground_state": ["The learned potential PET-MAD, first guess at the structure, which DFT may not use (7 atoms): 13 s on 4 vCPUs (Intel Xeon).", "r²SCAN+rVV10 single point, 3 runs (7 atoms): from 7 s (45 k-points) to 11 s (45 k-points, spin-polarised) on 4 vCPUs (AMD EPYC), summing to 28 s.", "r²SCAN+rVV10 relaxation (7 atoms, 45 k-points, 4 steps): 12 s on 4 vCPUs (AMD EPYC).", "r²SCAN+rVV10 single point with band energies, 2 runs (7 atoms, 96 k-points): 10 s (bands at 6 k-points) and 17 s (bands at 59 k-points) on 4 vCPUs (AMD EPYC).", "r²SCAN+rVV10+SOC single point with band energies, 2 runs (7 atoms, 45 k-points): 10 s (bands at 9 k-points) and 18 s (with a search for the band edges over many further k-points) on 16 vCPUs (AMD EPYC).", "Together these used 13 vCPU-minutes."]}}